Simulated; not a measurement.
{"formula": "NiO2", "space_group": "R-3m", "property": "band gap", "method": {"name": "HSE06, without phonons or spin–orbit coupling, but for the values that name the coupling", "program": "dft", "known_error": "In our tests on eight compounds of Cr, Fe, Co or Ni without moments, HSE06's gap was always wider than the measured one, by 0.5 to 2.3 eV, about as much as it lay above plain r²SCAN's."}, "notes": ["If this gap lies between the filled and the empty d levels of Ni, HSE06 may overstate it, since in pyrite it sets such levels over 1 eV farther apart than GW does (Zhang and Jiang, 2021, Front. Chem. 9, 747972).", "HSE06's band edges were sought on its k-mesh, at points where the ground state's bands lie at or near their edges, and where its own levels pointed to a narrower gap. So a place that symmetry doesn't fix is usually taken from those bands, and is only rough.", "Coordinates of k are in the reciprocal axes of the conventional cell."], "values": {"band_gap_eV": 2.7, "gap_type": "indirect", "valence_top_at": "near k = (0.12, 0.13, 0)", "conduction_bottom_at": "near k = (0, 0.28, 0.96)", "least_direct_gap_eV": 2.96, "least_direct_gap_at": "near k = (0, 0.25, 0.5)", "band_gap_with_spin_orbit_eV": 2.7}, "structure": {"cell": {"a": 2.764, "c": 14.424}, "sites": [["Ni", "3a", 0, 0, 0], ["O", "6c", 0, 0, 0.399]], "relaxed_in": "r²SCAN+U+rVV10 (U = 2.4 eV on Ni)", "starting_structure": "a calculated one from the Alexandria database"}, "ground_state": {"method": "r²SCAN+U+rVV10", "program": "dft", "energy_above_hull_meV_per_atom": 173, "band_gap_eV": 1.69, "magnetic_order": "none"}, "notes_on_the_results": {"notes": ["Spin–orbit coupling doesn't change the gap in r²SCAN on this structure, and so is taken not to change HSE06's.", "The remaining notes are on the crystal's structure and ground state.", "Another structure of this formula, one from the Materials Project in space group R-3m too but with its atoms arranged differently, lies 17 meV per atom below the crystal."]}, "run_times": {"this_property": ["HSE06 single point with band energies (3 atoms, 256 k-points, bands at 3 k-points): 9 s on 16 vCPUs (AMD EPYC).", "r²SCAN single point, 2 runs (3 atoms): 5 s (256 k-points) and 5 s (1,323 k-points) on 4 vCPUs (AMD EPYC).", "r²SCAN single point with band energies, 3 runs (3 atoms, 256 k-points): from 4 s (bands at 50 k-points) to 6 s (bands at 182 k-points) on 4 vCPUs (AMD EPYC), summing to 15 s.", "r²SCAN+SOC single point with band energies (3 atoms, 256 k-points, with a search for the band edges over many further k-points): 7 s on 4 vCPUs (AMD EPYC).", "Together these used 4.5 vCPU-minutes.", "Of these, the runs added for a hybrid functional (methods run: HSE06) used 2.4 vCPU-minutes.", "Of these, the runs added for a study of the band edges with spin–orbit coupling (methods run: r²SCAN, r²SCAN+SOC) used 2.1 vCPU-minutes.", "A calculation may also rest on runs that weren't added for it."]}}